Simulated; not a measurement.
{"formula": "SrMg2Ag2", "space_group": "I4/mmm", "property": "Bader charges", "method": {"name": "r²SCAN, with Bader's analysis of the density", "program": "our DFT code", "known_error": "In our tests on over 100 crystals, our DFT code's and VASP's mean charges of an element differed by 0.01 e in the median, and by about 0.3 e at most, in perchlorates, where our DFT code's match a calculation with all the electrons."}, "notes": ["A Bader charge is not an oxidation state: in a salt it's usually smaller, and in an alloy it also counts how the atoms share the space.", "Our own script averages the atoms' charges, and gives any maximum of the density on a bond between two like atoms of a non-metal or metalloid to those atoms.", "Electrons between the atoms, as in an electride, count as an atom's unless the density has a maximum there."], "structure": {"cell": {"a": 4.443, "c": 12.605}, "sites": [["Sr", "2a", 0, 0, 0], ["Mg", "4d", 0, 0.5, 0.25], ["Ag", "4e", 0, 0, 0.389]], "relaxed_in": "r²SCAN", "starting_structure": "a calculated one from the Open Quantum Materials Database"}, "values": {"mean_charges_e": {"Sr": 1.39, "Mg": 1.28, "Ag": -1.98}, "mean_basin_volumes_Å3": {"Sr": 21.3, "Mg": 10.0, "Ag": 41.5}}, "ground_state": {"method": "r²SCAN", "program": "our DFT code", "energy_above_hull_meV_per_atom": 8, "magnetic_order": "none"}, "run_times": {"this_property": ["Our DFT code, r²SCAN single point with Bader charges (5 atoms, 800 k-points): 11 s on 4 vCPUs (AMD EPYC)."]}}